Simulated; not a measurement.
{"material": "In(101) on ZrSi₂(001) (C49 structure)", "family": "metal films on silicides and a germanide", "design": {"metal": "In(101)", "substrate": "ZrSi2(001)"}, "interface": "In(101) on ZrSi₂(001) (C49 structure)", "metal_structure": "body-centred tetragonal", "model": "A clean film on a clean face, at 0 K. It is strained to a common cell with at least six of its atoms to a layer, and never to a smaller one or a multiple of that, even where the two lattices match, so it usually meets the face at many different sites. The work of adhesion is the work to part them, or twice the metal's surface energy if that is less. The contact angle follows from it by the Young–Dupré equation.", "method": "r²SCAN+rVV10 with PAW at 450 eV, in the DFT code. The learned potential PET-MAD searched for the face's reconstruction and the film's placing, and DFT relaxed the lowest that it found, with the ceramic's lower half held and the film's outer layers rigid. There is no dipole correction. Each material's crystal and surface energy, and an insulator's band edges, were calculated once beforehand, and aren't among this design's timed runs.", "check_against_measurements": {"summary": "No measurement of wetting was found for these crystals, so the values are unchecked. On insulating oxides and halides, the same method's changes were 0.73 J/m² off, against 0.84 for predicting none.", "properties": {}}, "caution": "Some of these results are doubtful; see the notes after them.", "work_of_adhesion_J_per_m2": 1.03, "work_to_part_J_per_m2": 1.41, "work_to_part_before_sides_relax_J_per_m2": 1.64, "work_to_part_by_PET_MAD_J_per_m2": 1.24, "contact_angle_degrees": 0, "metal_surface_energy_J_per_m2": 0.52, "ceramic_surface_energy_mean_of_both_faces_J_per_m2": 1.75, "first_layer_above_highest_ceramic_atom_angstrom": 2.09, "first_layer_to_nearest_ceramic_atom": {"In–Zr": {"least_angstrom": 3.0, "mean_angstrom": 3.29}, "In–Si": {"least_angstrom": 2.69, "mean_angstrom": 2.9}}, "in_the_top_angstrom_of_a_cell_of_the_bare_face": "2 Si and 1 Zr", "area_angstrom2": 109.1, "film_principal_strains": [0.0435, 0.0008], "angle_as_laid_between_film_shortest_in_plane_bond_and_face_shortest_repeat_degrees": 24.1, "k_mesh": [3, 2, 1], "crystals": ["ZrSi₂ is indexed in Cmcm, with a = 3.685 Å, b = 14.809 Å, c = 3.661 Å, as DFT relaxed it. It started from the Crystallography Open Database's entry 1532424, which PET-MAD relaxed first."], "structure_relaxed_by_PET_MAD": {"cell_angstrom": [[-8.52, -3.576, 0.0], [4.961, -10.727, 0.0], [0.0, 0.0, 30.704]], "elements": ["Zr", "Zr", "Zr", "Zr", "Si", "Si", "Si", "Si", "Si", "Si", "Si", "Si", "Zr", "Zr", "Zr", "Zr", "Si", "Si", "Si", "Si", "Si", "Si", "Si", "Si", "Zr", "Zr", "Zr", "Zr", "Si", "Si", "Si", "Si", "Si", "Si", "Si", "Si", "Zr", "Zr", "Zr", "Zr", "Si", "Si", "Si", "Si", "Si", "Si", "Si", "Si", "Zr", "Zr", "Zr", "Zr", "Si", "Si", "Si", "Si", "Si", "Si", "Si", "Si", "Zr", "Zr", "Zr", "Zr", "Si", "Si", "Si", "Si", "Si", "Si", "Si", "Si", "In", "In", "In", "In", "In", "In", "In", "In", "In", "In", "In", "In", "In", "In", "In", "In", "In", "In", "In", "In", "In", "In", "In", "In", "In", "In", "In", "In", "In", "In", "In", "In", "In", "In", "In", "In", "In", "In", "In", "In", "In", "In", "In", "In"], "positions_angstrom": [[-4.159, -10.356, 5.695], [-3.269, -6.781, 5.695], [-2.379, -3.205, 5.695], [3.472, -10.356, 5.695], [-0.818, -5.492, 5.5], [0.072, -1.917, 5.5], [-2.597, -12.644, 5.5], [-1.707, -9.068, 5.5], [-5.762, -8.059, 5.736], [-4.872, -4.483, 5.736], [0.978, -11.634, 5.736], [1.868, -8.059, 5.736], [0.578, -3.941, 7.399], [-7.052, -3.941, 7.399], [-1.202, -11.092, 7.399], [-0.312, -7.516, 7.399], [-2.962, -8.755, 7.464], [-2.073, -5.18, 7.464], [-1.183, -1.604, 7.464], [-3.852, -12.33, 7.464], [2.254, -6.256, 7.385], [-5.376, -6.256, 7.385], [-4.486, -2.681, 7.385], [1.364, -9.832, 7.385], [-4.187, -10.349, 9.293], [-3.298, -6.773, 9.293], [-2.408, -3.198, 9.293], [3.443, -10.349, 9.293], [-0.587, -5.549, 9.293], [0.302, -1.974, 9.293], [-2.366, -12.7, 9.293], [-1.477, -9.125, 9.293], [-5.813, -8.046, 9.293], [-4.923, -4.47, 9.293], [0.928, -11.622, 9.293], [1.818, -8.046, 9.293], [0.632, -3.951, 11.111], [-7.004, -3.949, 11.112], [-1.149, -11.099, 11.112], [-0.26, -7.527, 11.118], [-2.993, -8.751, 11.146], [-2.094, -5.169, 11.143], [-1.218, -1.596, 11.145], [-3.894, -12.317, 11.146], [2.268, -6.262, 11.097], [-5.366, -6.258, 11.088], [-4.472, -2.676, 11.088], [1.38, -9.829, 11.097], [-4.184, -10.34, 13.024], [-3.285, -6.769, 12.988], [-2.393, -3.201, 13.006], [3.442, -10.357, 13.02], [-0.556, -5.542, 12.953], [0.301, -1.983, 12.956], [-2.363, -12.68, 12.944], [-1.469, -9.131, 12.962], [-5.828, -8.03, 13.009], [-4.925, -4.46, 12.971], [0.903, -11.636, 13.014], [1.809, -8.041, 12.999], [0.586, -3.935, 14.826], [-7.036, -3.927, 14.702], [-1.212, -11.097, 14.81], [-0.282, -7.514, 14.764], [-2.81, -8.733, 14.885], [-1.92, -5.242, 14.867], [-1.002, -1.655, 14.922], [-3.701, -12.387, 14.876], [2.18, -6.22, 14.73], [-5.482, -6.202, 14.642], [-4.578, -2.669, 14.687], [1.257, -9.82, 14.695], [-9.165, -9.222, 17.408], [-6.213, -8.005, 17.386], [-12.151, -10.144, 16.617], [-9.981, -12.512, 17.353], [-6.945, -11.541, 17.14], [-4.207, -10.335, 16.637], [-8.056, -15.173, 17.303], [-5.236, -13.966, 16.642], [-2.261, -13.004, 17.367], [-11.108, -6.764, 16.59], [-2.674, -16.064, 17.314], [-7.907, -8.227, 20.042], [-5.227, -5.902, 19.721], [-11.062, -7.248, 19.647], [-7.224, -11.438, 20.026], [-4.601, -9.285, 19.789], [-10.699, -10.468, 19.854], [-6.647, -14.577, 19.867], [-3.976, -12.434, 19.802], [-9.888, -13.699, 20.039], [-3.721, -15.747, 20.004], [-0.64, -13.449, 19.935], [-9.806, -8.624, 22.505], [-7.159, -6.348, 22.505], [-13.031, -7.648, 22.505], [-9.227, -11.874, 22.505], [-6.58, -9.599, 22.505], [-3.933, -7.323, 22.505], [-8.649, -15.124, 22.505], [-6.002, -12.849, 22.505], [-3.355, -10.574, 22.505], [-5.423, -16.1, 22.505], [-2.776, -13.824, 22.505], [-8.348, -9.99, 25.204], [-5.701, -7.715, 25.204], [-11.573, -9.015, 25.204], [-7.769, -13.24, 25.204], [-5.122, -10.965, 25.204], [-10.995, -12.265, 25.204], [-7.191, -16.491, 25.204], [-4.544, -14.216, 25.204], [-1.896, -11.94, 25.204], [-8.926, -6.74, 25.204], [-1.318, -15.191, 25.204]]}, "structure_relaxed_by_DFT": {"cell_angstrom": [[-8.52, -3.576, 0.0], [4.961, -10.727, 0.0], [0.0, 0.0, 30.704]], "elements": ["Zr", "Zr", "Zr", "Zr", "Si", "Si", "Si", "Si", "Si", "Si", "Si", "Si", "Zr", "Zr", "Zr", "Zr", "Si", "Si", "Si", "Si", "Si", "Si", "Si", "Si", "Zr", "Zr", "Zr", "Zr", "Si", "Si", "Si", "Si", "Si", "Si", "Si", "Si", "Zr", "Zr", "Zr", "Zr", "Si", "Si", "Si", "Si", "Si", "Si", "Si", "Si", "Zr", "Zr", "Zr", "Zr", "Si", "Si", "Si", "Si", "Si", "Si", "Si", "Si", "Zr", "Zr", "Zr", "Zr", "Si", "Si", "Si", "Si", "Si", "Si", "Si", "Si", "In", "In", "In", "In", "In", "In", "In", "In", "In", "In", "In", "In", "In", "In", "In", "In", "In", "In", "In", "In", "In", "In", "In", "In", "In", "In", "In", "In", "In", "In", "In", "In", "In", "In", "In", "In", "In", "In", "In", "In", "In", "In", "In", "In"], "positions_angstrom": [[-4.159, -10.356, 5.695], [-3.269, -6.781, 5.695], [-2.379, -3.205, 5.695], [3.472, -10.356, 5.695], [-0.818, -5.492, 5.5], [0.072, -1.917, 5.5], [-2.597, -12.644, 5.5], [-1.707, -9.068, 5.5], [-5.762, -8.059, 5.736], [-4.872, -4.483, 5.736], [0.978, -11.634, 5.736], [1.868, -8.059, 5.736], [0.578, -3.941, 7.399], [-7.052, -3.941, 7.399], [-1.202, -11.092, 7.399], [-0.312, -7.516, 7.399], [-2.962, -8.755, 7.464], [-2.073, -5.18, 7.464], [-1.183, -1.604, 7.464], [-3.852, -12.33, 7.464], [2.254, -6.256, 7.385], [-5.376, -6.256, 7.385], [-4.486, -2.681, 7.385], [1.364, -9.832, 7.385], [-4.187, -10.349, 9.293], [-3.298, -6.773, 9.293], [-2.408, -3.198, 9.293], [3.443, -10.349, 9.293], [-0.587, -5.549, 9.293], [0.302, -1.974, 9.293], [-2.366, -12.7, 9.293], [-1.477, -9.125, 9.293], [-5.813, -8.046, 9.293], [-4.923, -4.47, 9.293], [0.928, -11.622, 9.293], [1.818, -8.046, 9.293], [0.619, -3.95, 11.118], [-7.014, -3.95, 11.12], [-1.161, -11.099, 11.116], [-0.271, -7.526, 11.115], [-2.974, -8.752, 11.13], [-2.078, -5.171, 11.131], [-1.199, -1.607, 11.135], [-3.877, -12.321, 11.132], [2.257, -6.257, 11.098], [-5.376, -6.257, 11.085], [-4.48, -2.677, 11.09], [1.369, -9.833, 11.098], [-4.169, -10.338, 13.016], [-3.277, -6.77, 12.978], [-2.385, -3.207, 13.014], [3.456, -10.364, 13.008], [-0.571, -5.544, 12.942], [0.288, -1.983, 12.957], [-2.37, -12.68, 12.932], [-1.486, -9.127, 12.952], [-5.821, -8.033, 12.995], [-4.918, -4.463, 12.965], [0.911, -11.645, 13.005], [1.817, -8.046, 12.978], [0.595, -3.944, 14.792], [-7.047, -3.921, 14.681], [-1.216, -11.09, 14.766], [-0.287, -7.521, 14.72], [-2.832, -8.714, 14.875], [-1.932, -5.252, 14.857], [-1.006, -1.668, 14.937], [-3.713, -12.381, 14.855], [2.181, -6.238, 14.679], [-5.485, -6.195, 14.626], [-4.589, -2.678, 14.682], [1.263, -9.825, 14.652], [-9.156, -9.216, 17.328], [-6.203, -8.023, 17.405], [-12.188, -10.096, 16.604], [-9.967, -12.508, 17.284], [-6.928, -11.53, 17.085], [-4.206, -10.327, 16.606], [-8.053, -15.162, 17.295], [-5.24, -13.958, 16.586], [-2.262, -12.965, 17.301], [-11.155, -6.774, 16.538], [-2.602, -16.044, 17.286], [-7.947, -8.26, 20.007], [-5.157, -5.829, 19.674], [-11.058, -7.27, 19.6], [-7.184, -11.482, 20.0], [-4.638, -9.275, 19.823], [-10.661, -10.448, 19.842], [-6.651, -14.614, 19.882], [-3.971, -12.459, 19.773], [-9.913, -13.669, 20.002], [-3.711, -15.797, 19.962], [-0.642, -13.38, 19.89], [-9.794, -8.633, 22.496], [-7.147, -6.358, 22.496], [-13.02, -7.658, 22.496], [-9.216, -11.883, 22.496], [-6.569, -9.608, 22.496], [-3.922, -7.333, 22.496], [-8.637, -15.134, 22.496], [-5.99, -12.858, 22.496], [-3.343, -10.583, 22.496], [-5.412, -16.109, 22.496], [-2.764, -13.834, 22.496], [-8.336, -9.999, 25.195], [-5.689, -7.724, 25.195], [-11.562, -9.024, 25.195], [-7.757, -13.25, 25.195], [-5.11, -10.974, 25.195], [-10.983, -12.275, 25.195], [-7.179, -16.5, 25.195], [-4.532, -14.225, 25.195], [-1.885, -11.95, 25.195], [-8.914, -6.749, 25.195], [-1.306, -15.2, 25.195]]}, "work_of_adhesion_is_capped": "The calculated work to part is larger than the metal's own work of cohesion, so the work of adhesion is the latter. The work to part is the interface's, and a margin of under about 0.1 J/m² doesn't settle which would break first.", "notes_on_the_results": {"warnings": ["The first layer's atoms have moved sideways against one another by 1.1 Å in rms, so that layer has turned or rearranged under the rest of the film, and the results are for that structure. In PET-MAD this placing takes 1.24 J/m² to part, against a median of 1.21 for all 16.", "Relaxed from where they part, the two sides would give 1.49 J/m². The work to part is less, since a side lies lower when it's relaxed as it was first made."]}, "run_times": ["search of a film's placings with PET-MAD (116 atoms): 70 s on 16 vCPUs (AMD EPYC).", "r²SCAN+rVV10 relaxation of a slab, 5 runs (44 to 116 atoms): 40 to 258 s each on 16 vCPUs (AMD EPYC, Intel Xeon)."]}